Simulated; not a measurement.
{"formula": "InN", "space_group": "P6_3mc", "property": "surface energy and work function", "of": {"face": "(1 0 -1 0)", "termination": "InN, with InN at 1.02 Å beneath it as cut"}, "method": {"name": "r²SCAN on a slab", "program": "dft", "known_error": "In our r²SCAN tests, work functions were 0.2 eV too low on average and up to 0.7 (37 faces of 16 crystals), and five elements' mean surface energies within 21% of measurement; compounds' are untested."}, "notes": ["The surface stress is rough: in our test on one face of a metal, it went from 0.8 to 1.9 N/m with the mesh and the thickness.", "The cut breaks 9.9 In–N (2.16 Å) bonds per nm², for the two new faces together.", "The slab is bare and stoichiometric. A learned potential (PET-OMat) chose its cut and starting positions, from which r²SCAN relaxed it. A reconstruction may have been missed, and no other thickness was tried."], "caution": "Some of these results are doubtful; see the notes after them.", "values": {"surface_energy_J_per_m2": 1.45, "work_function_eV": null, "tensile_surface_stress_averaged_over_directions_N_per_m": -1.2, "outer_atoms_move_out_from_slab_middle_A": {"In": -0.27, "N": -0.01}}, "structure": {"cell": {"a": 3.548, "c": 5.722}, "sites": [["In", "2b", "1/3", "2/3", 0], ["N", "2b", "1/3", "2/3", 0.3794]], "relaxed_in": "r²SCAN", "starting_structure": "a measured one from the Crystallography Open Database", "slab": {"atoms": 20, "thickness_A": 15.4, "surface_cell": {"a": 3.55, "b": 5.72, "gamma": 90.0}}}, "ground_state": {"method": "r²SCAN", "program": "dft", "energy_above_hull_meV_per_atom": 0, "magnetic_order": "none"}, "notes_on_the_results": {"notes": ["The crystal has next to no gap, but the slab has one of 0.29 eV, and its Fermi level is taken at the middle of that. So its levels are unreliable, and aren't given as values.", "The remaining notes are on the crystal's structure and ground state.", "In r²SCAN, a gap as narrow as this crystal's is often half the real one, or less."]}, "run_times": {"this_property": ["The learned potential PET-OMat, first guess at the structure, which DFT may not use (4 atoms): 15 s on 4 vCPUs (Intel Xeon).", "The learned potential PET-OMat, screening and relaxations of candidate slabs, 3 runs (at most 112 atoms): from 24 s (1 face) to 3.0 min (12 faces) on 16 vCPUs, summing to 3.9 min.", "r²SCAN relaxation in a fixed cell, 3 runs (cell with vacuum): from 27 s (12 atoms, 121 k-points, 4 steps) to 98 s (28 atoms, 42 k-points, 4 steps) on 16 vCPUs (AMD EPYC), summing to 2.8 min.", "r²SCAN single point, 2 runs (cell with vacuum): 23 s (20 atoms, 160 k-points) and 44 s (28 atoms, 90 k-points) on 16 vCPUs (AMD EPYC).", "r²SCAN single point, 4 runs: from 7 s (4 atoms, 3,072 k-points) to 37 s (4 atoms, 3,520 k-points) on 4 vCPUs (AMD EPYC), summing to 88 s.", "r²SCAN single point with band energies, 2 runs (cell with vacuum): 61 s (20 atoms, 160 k-points, bands at 37 k-points) and 61 s (28 atoms, 90 k-points, bands at 22 k-points) on 16 vCPUs (AMD EPYC).", "Together these used 2.7 vCPU-hours.", "These runs were for 3 cuts of its faces together."]}}